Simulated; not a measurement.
{"formula": "Lu", "space_group": "P6_3/mmc", "property": "magnetic ground state among collinear orders", "method": {"name": "r²SCAN", "program": "dft", "known_error": "On metals with no moment on V to Ni or in an f shell in our tests, it told rightly whether a magnet has a net moment or is an antiferromagnet in 4 of 7, gave moments to 7 of 18 that have no magnetic order, and made weak magnets' moments several times too large. Its competing phases and elements may have used one too. Put on one zero, their energies agreed within 0.13 meV per atom in nine of ten, but about one magnetic run in fifty ended in another state."}, "notes": ["The moments are spins alone, and a site's is that within a sphere whose radius is about 0.4 of its atom's shortest bond.", "r²SCAN can give a metal moments that are too large, or that the real one lacks, and can choose the wrong order."], "caution": "Some of these results are doubtful; see the notes after them.", "structure": {"cell": {"a": 3.475, "c": 5.603}, "sites": [["Lu", "2c", "1/3", "2/3", 0.25]], "relaxed_in": "r²SCAN", "starting_structure": "a measured one from the Crystallography Open Database"}, "values": {"magnetic_order": "ferromagnetic", "kind_of_order_is_decided_in_this_method": true, "net_moment_μB_per_formula_unit": 0.58, "magnetisation_T": 0.23, "site_moments_μB": {"Lu": 0.32}, "spin_polarisation_at_fermi_level_percent": -10, "list_of_orders": [{"order": "parallel spins", "energy_meV_per_magnetic_atom": 0}, {"order": "spins opposed in half of the Lu–Lu pairs at 3.45 Å (0.2 μB on Lu)", "energy_meV_per_magnetic_atom": 13.9}, {"order": "no moments", "energy_meV_per_magnetic_atom": 31}]}, "ground_state": {"method": "r²SCAN", "program": "dft", "energy_above_hull_meV_per_atom": 0}, "notes_on_the_results": {"notes": ["By their coarse meshes of k-points, the list's energies can be several meV off.", "The polarisation is averaged over about 0.1 eV, and is negative since it favours the minority spin.", "This is the lowest state found from seven collinear starts. The list's distances and energies, per Lu, are from rougher runs with fewer k-points, on the structure relaxed from parallel spins. With the two compared states relaxed and with the full k-points, the best other state lies 11.7 meV per Lu higher."]}}